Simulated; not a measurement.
{"material": "amorphous Si₉₁Zr₉ oxynitride with 62% N", "family": "silicate glasses and oxynitrides", "design": {"base": "Si", "second": "Zr", "second_percent": 9, "third": null, "third_percent": 0, "fourth": null, "fourth_percent": 0, "nitrogen": 62}, "nominal_atomic_percent": {"N": 37.46, "O": 22.96, "Si": 36.02, "Zr": 3.56}, "method": "One cell of this glass, which learned potentials quenched from the melt and DFT then relaxed. One cell's values scatter about the glass's. Springs kept the hot anions from pairing. So fast a quench leaves more disorder than a real glass has, and the composition may really crystallise or unmix. VASP then calculated the cells in r²SCAN+rVV10 at one k-point, without spin. A cell counts as relaxed if no force is over 0.15 eV/Å. A learned potential proposes how the ions follow a strain or a field, and directions in which it slides are pinned. That can leave one cell's modulus a fifth too high. The moduli are Voigt's averages, an upper bound. Neighbours are counted within 1.32 times the cation's usual distance to its three nearest anions, and their means are over the cations. The mean bond length averages each kind of bond's median. The formation energy is from the elements' crystals and molecules, whose runs had their own cutoff and k-meshes, with no correction. The electrons' responses are plain r²SCAN's. The spectrum is of independent electrons on a finer mesh, with the empty bands raised by HSE06's shift. Tauc's line is fitted where α is 30,000 to 200,000 per cm, and no gap is given where it ends well below the cells' lowest transitions. The index is at 633 nm, from ε∞ in a finite field, with that spectrum's dispersion.", "check_against_measurements": {"summary": "Against measurements on dense films and bulk glasses of oxides and oxynitrides, this method's mean error, and its root-mean-square error in a change, were: density 1% low and 5% (45 cases); Young's modulus 18% low and 21% (29 cases); index 1% high and 3% (34 cases); dielectric constant κ 3% low and 37% (76 cases); Tauc gap 13% low and 23% (31 cases, and 1 with no value). Over amorphous materials of all sorts, they were 1% high and 2% for 50 bond lengths, and 1% high and 13% for 53 coordination numbers. No formation energy or thermal conductivity was compared.", "properties": {"density": {"bar": "met", "least_change_taken_as_resolved": "12%"}, "Young's modulus": {"bar": "missed, with an error in a change of 21% (23% among films), against a bar of 11% and 64% for predicting no change", "least_change_taken_as_resolved": "26%"}, "refractive index": {"bar": "missed, with an error in a change of 4.1% among films, against a bar of 3.5% and 19% for predicting no change", "least_change_taken_as_resolved": "7%"}, "dielectric constant κ": {"bar": "missed, with an error in a change of 37% (45% among films), against a bar of 15% and 90% for predicting no change", "least_change_taken_as_resolved": "45%"}, "Tauc gap": {"bar": "missed, with an error in a change of 23%, against a bar of 9% and 39% for predicting no change", "least_change_taken_as_resolved": "26%"}, "mean bond length": {"bar": "missed, with an error in a change of 2.7% among films, against a bar of 2% and 22% for predicting no change", "least_change_taken_as_resolved": "4%"}, "mean coordination number": {"bar": "missed, with an error in a change of 13% (15% among films), against a bar of 10% and 69% for predicting no change", "least_change_taken_as_resolved": "17%"}}}, "atoms_in_the_cell": {"N": 36, "O": 22, "Si": 35, "Zr": 3}, "density_g_per_cm3": 3.048, "youngs_modulus_gpa": 185.227, "mean_coordination": 4.132, "mean_bond_length_angstrom": 1.752, "formation_energy_ev_per_atom": -1.793, "static_dielectric_constant": 7.516, "refractive_index": 1.892, "tauc_gap_ev": 4.082, "bulk_modulus_gpa": 124.126, "shear_modulus_gpa": 74.014, "electronic_dielectric_constant": 3.486, "hse06_gap_between_levels_at_gamma_ev": 3.712, "failures": [], "structure_from_the_learned_potential": {"cubic_cell_side_angstrom": 10.49, "positions_angstrom": {"N": [[3.537, 3.652, 7.597], [4.036, 8.531, 2.379], [4.218, 4.057, 3.545], [7.528, 1.269, 2.469], [1.581, 9.524, 0.568], [7.88, 3.115, 4.311], [0.263, 4.021, 5.015], [4.575, 1.231, 2.665], [2.582, 5.455, 5.553], [8.706, 7.407, 8.937], [0.5, 1.466, 0.614], [6.094, 1.596, 10.262], [7.857, 5.784, 0.546], [8.687, 0.247, 4.764], [2.687, 7.069, 0.285], [2.598, 5.989, 2.591], [9.899, 5.02, 9.896], [9.664, 9.925, 2.189], [7.842, 3.437, 9.179], [5.267, 6.129, 1.768], [9.454, 9.134, 7.015], [9.513, 8.164, 4.187], [10.446, 2.649, 8.673], [8.37, 1.3, 7.33], [0.89, 7.397, 9.003], [2.02, 4.653, 9.888], [3.714, 3.984, 0.932], [7.093, 9.73, 8.851], [4.19, 10.078, 9.663], [10.149, 7.469, 1.06], [1.143, 3.739, 2.239], [10.235, 1.882, 3.168], [6.266, 3.336, 1.831], [2.323, 2.088, 4.371], [10.259, 6.612, 6.363], [8.912, 3.416, 1.435]], "O": [[5.249, 5.44, 6.388], [5.854, 10.184, 1.103], [3.267, 10.088, 4.87], [1.046, 4.814, 7.588], [5.062, 7.667, 5.258], [0.749, 10.215, 5.162], [9.622, 0.08, 9.326], [7.654, 7.816, 2.21], [7.534, 7.026, 5.859], [5.931, 2.344, 7.584], [3.347, 6.305, 8.044], [8.736, 3.877, 6.698], [3.22, 2.068, 9.711], [4.854, 2.277, 5.341], [6.315, 7.763, 10.385], [6.049, 7.431, 7.842], [1.836, 0.127, 2.726], [6.102, 10.363, 5.314], [3.724, 0.954, 7.32], [8.797, 5.524, 4.343], [1.602, 0.408, 8.689], [5.22, 4.054, 9.456]], "Si": [[3.139, 5.24, 3.995], [8.866, 2.793, 7.942], [0.569, 4.202, 9.003], [1.13, 7.992, 0.207], [4.397, 2.364, 6.934], [2.242, 4.674, 1.341], [0.871, 5.273, 6.059], [0.651, 0.001, 1.547], [8.989, 4.079, 5.079], [3.732, 7.032, 1.712], [8.996, 6.886, 5.171], [5.866, 10.422, 9.912], [3.731, 5.171, 6.925], [6.041, 1.435, 1.575], [7.71, 2.981, 2.618], [10.03, 7.647, 7.811], [6.734, 6.852, 1.188], [6.266, 2.854, 9.156], [3.617, 3.648, 9.67], [0.925, 2.959, 3.836], [2.301, 6.391, 9.259], [8.948, 0.667, 3.17], [9.741, 9.564, 5.314], [9.261, 6.552, 10.35], [8.58, 10.3, 8.102], [10.41, 2.682, 1.641], [6.0, 6.903, 6.325], [3.195, 0.664, 8.828], [7.063, 8.013, 8.955], [8.46, 4.274, 0.043], [4.007, 2.336, 3.887], [9.248, 8.272, 2.421], [0.356, 1.139, 9.422], [1.973, 0.366, 4.356], [4.999, 4.395, 1.945]], "Zr": [[4.905, 9.317, 4.215], [7.193, 1.455, 5.582], [3.611, 10.159, 1.298]]}}, "structure_relaxed_by_dft": {"cubic_cell_side_angstrom": 10.48, "positions_angstrom": {"N": [[3.533, 3.651, 7.603], [4.031, 8.529, 2.374], [4.186, 4.055, 3.524], [7.523, 1.268, 2.465], [1.584, 9.528, 0.577], [7.869, 3.111, 4.31], [0.261, 4.008, 5.024], [4.563, 1.239, 2.657], [2.577, 5.455, 5.546], [8.696, 7.4, 8.938], [0.513, 1.463, 0.617], [6.075, 1.594, 10.248], [7.86, 5.778, 0.563], [8.666, 0.25, 4.774], [2.709, 7.106, 0.25], [2.593, 5.987, 2.556], [9.891, 5.014, 9.893], [9.656, 9.912, 2.199], [7.836, 3.434, 9.171], [5.263, 6.119, 1.767], [9.436, 9.123, 7.015], [9.51, 8.158, 4.191], [10.444, 2.649, 8.669], [8.371, 1.297, 7.328], [0.883, 7.394, 8.991], [2.024, 4.666, 9.879], [3.719, 3.968, 0.91], [7.079, 9.716, 8.836], [4.174, 10.056, 9.648], [10.153, 7.472, 1.064], [1.146, 3.728, 2.235], [10.225, 1.877, 3.164], [6.259, 3.326, 1.83], [2.324, 2.074, 4.374], [10.245, 6.599, 6.36], [8.904, 3.408, 1.434]], "O": [[5.25, 5.413, 6.37], [5.84, 10.179, 1.1], [3.265, 10.054, 4.886], [1.052, 4.816, 7.588], [5.073, 7.652, 5.252], [0.742, 10.213, 5.172], [9.603, 0.083, 9.336], [7.657, 7.801, 2.221], [7.537, 6.995, 5.864], [5.926, 2.332, 7.577], [3.354, 6.307, 8.027], [8.718, 3.872, 6.692], [3.203, 2.058, 9.683], [4.844, 2.3, 5.335], [6.316, 7.759, 10.39], [6.042, 7.398, 7.844], [1.843, 0.109, 2.741], [6.09, 10.409, 5.255], [3.719, 0.95, 7.304], [8.799, 5.516, 4.317], [1.587, 0.393, 8.666], [5.223, 4.064, 9.44]], "Si": [[3.14, 5.267, 3.978], [8.86, 2.79, 7.941], [0.573, 4.207, 9.001], [1.14, 7.999, 0.2], [4.388, 2.363, 6.926], [2.25, 4.651, 1.343], [0.875, 5.267, 6.057], [0.649, 0.006, 1.562], [8.983, 4.076, 5.074], [3.727, 7.035, 1.693], [8.993, 6.872, 5.162], [5.848, 10.411, 9.893], [3.724, 5.166, 6.909], [6.035, 1.427, 1.573], [7.703, 2.979, 2.613], [10.01, 7.638, 7.804], [6.73, 6.843, 1.202], [6.261, 2.855, 9.151], [3.615, 3.643, 9.64], [0.929, 2.952, 3.839], [2.305, 6.397, 9.24], [8.933, 0.66, 3.178], [9.724, 9.561, 5.318], [9.264, 6.55, 10.351], [8.571, 10.287, 8.102], [10.401, 2.677, 1.64], [6.0, 6.877, 6.322], [3.183, 0.646, 8.809], [7.052, 8.0, 8.953], [8.453, 4.27, 0.048], [3.997, 2.347, 3.879], [9.251, 8.26, 2.426], [0.356, 1.137, 9.419], [1.978, 0.36, 4.375], [4.991, 4.386, 1.937]], "Zr": [[4.902, 9.301, 4.207], [7.185, 1.495, 5.596], [3.6, 10.157, 1.299]]}}, "run_times": ["melt and quench on the learned potential PET-MAD-S 1.6 (with VASP's single points, to correct its pressure), 6 runs (96 to 101 atoms): 6,078 to 7,705 s each on 4 vCPUs (AMD EPYC).", "r²SCAN+rVV10 relaxation in VASP, 6 runs (96 to 101 atoms): 195 to 420 s each on 16 vCPUs (AMD EPYC, Intel Xeon).", "r²SCAN response to a field in VASP, 4 runs (96 to 101 atoms): 705 to 5,355 s each on 16 vCPUs (AMD EPYC, Intel Xeon).", "r²SCAN+rVV10 force constants in VASP, 4 runs (96 to 101 atoms): 371 to 732 s each on 16 vCPUs (AMD EPYC, Intel Xeon).", "r²SCAN+rVV10 elastic constants in VASP, 6 runs (96 to 101 atoms): 542 to 986 s each on 16 vCPUs (AMD EPYC, Intel Xeon).", "HSE06 levels in VASP, 4 runs (96 to 101 atoms): 94 to 155 s each on 16 vCPUs (AMD EPYC, Intel Xeon).", "r²SCAN optical spectrum in VASP, 4 runs (96 to 101 atoms): 413 to 599 s each on 16 vCPUs (AMD EPYC, Intel Xeon)."]}